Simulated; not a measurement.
{"formula": "C9H10BrNO4S", "space_group": "P-1", "property": "Bader charges", "method": {"name": "r²SCAN+rVV10, with Bader's analysis of the density", "program": "our DFT code", "known_error": "In our tests on over 100 crystals, our DFT code's and VASP's mean charges of an element differed by 0.01 e in the median, and by about 0.3 e at most, in perchlorates, where our DFT code's match a calculation with all the electrons."}, "notes": ["Sites are numbered by element in the order of the structure's list, and are given only where an element's atoms differ by 0.05 e or more.", "A Bader charge is not an oxidation state: in a salt it's usually smaller, and in an alloy it also counts how the atoms share the space.", "Our own script averages the atoms' charges, and gives any maximum of the density on a bond between two like atoms of a non-metal or metalloid to those atoms.", "The remaining notes are on the crystal's structure and ground state.", "In a crystal of molecules, the gap in r²SCAN+rVV10 was typically 35 to 45% narrower than by G₀W₀ in our tests."], "structure": {"cell": {"a": 5.954, "b": 6.741, "c": 13.806, "alpha": 85.89, "beta": 80.3, "gamma": 84.91}, "sites": [["C", "2i", 0.0281, 0.1711, 0.1416], ["C", "2i", 0.0599, 0.8433, 0.2208], ["C", "2i", 0.137, 0.0336, 0.2014], ["C", "2i", 0.1226, 0.2125, 0.8194], ["C", "2i", 0.158, 0.8848, 0.8957], ["C", "2i", 0.1853, 0.3301, 0.5612], ["C", "2i", 0.2344, 0.0745, 0.8781], ["C", "2i", 0.299, 0.2287, 0.4702], ["C", "2i", 0.3707, 0.7844, 0.6511], ["H", "2i", 0.0846, 0.3201, 0.1268], ["H", "2i", 0.0824, 0.8566, 0.4353], ["H", "2i", 0.1792, 0.3614, 0.8044], ["H", "2i", 0.1927, 0.4905, 0.5462], ["H", "2i", 0.2773, 0.0755, 0.2343], ["H", "2i", 0.1939, 0.7546, 0.6519], ["H", "2i", 0.2885, 0.2862, 0.6192], ["H", "2i", 0.3791, 0.1144, 0.9086], ["H", "2i", 0.3895, 0.9437, 0.6515], ["H", "2i", 0.436, 0.7064, 0.7138], ["O", "2i", 0.1396, 0.4765, 0.2856], ["O", "2i", 0.2173, 0.1013, 0.4324], ["O", "2i", 0.4173, 0.7247, 0.3002], ["O", "2i", 0.5026, 0.2955, 0.438], ["N", "2i", 0.0509, 0.7211, 0.4137], ["S", "2i", 0.1861, 0.6754, 0.3038], ["Br", "2i", 0.3178, 0.6913, 0.9711]], "relaxed_in": "r²SCAN+rVV10", "starting_structure": "a measured one from the Crystallography Open Database"}, "values": {"mean_charges_e": {"C": 0.24, "H": 0.13, "O": -1.3, "N": -1.42, "S": 3.21, "Br": -0.1}, "charges_of_unlike_sites_e": {"C1": 0.03, "C2": -0.21, "C3": 0.0, "C4": 0.01, "C5": -0.13, "C6": 0.33, "C7": 0.03, "C8": 1.68, "C9": 0.4, "H1": 0.1, "H2": 0.5, "H3": 0.1, "H4": 0.11, "H5": 0.11, "H6": 0.08, "H7": 0.11, "H8": 0.09, "H9": 0.07, "H10": 0.07, "O1": -1.39, "O2": -1.25, "O3": -1.39, "O4": -1.15}, "mean_basin_volumes_Å3": {"C": 9.6, "H": 5.8, "O": 16.8, "N": 13.4, "S": 5.6, "Br": 39.0}}, "ground_state": {"method": "r²SCAN+rVV10", "program": "our DFT code", "energy_above_hull_meV_per_atom": 276, "magnetic_order": "none"}, "notes_on_the_results": {"notes": ["The remaining notes are on the crystal's structure and ground state.", "Its volume ends 6% smaller than in the measured structure from which it began. The calculation leaves out thermal and zero-point expansion."]}, "run_times": {"this_property": ["Our DFT code, r²SCAN+rVV10 single point with Bader charges (52 atoms, 80 k-points): 41 s on 16 vCPUs (Intel Xeon)."]}}